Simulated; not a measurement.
{"formula": "Ti2Cu", "space_group": "Cmcm", "property": "magnetic ground state among collinear orders", "method": {"name": "r²SCAN", "program": "dft", "known_error": "On metals with no moment on V to Ni or in an f shell in our tests, it told rightly whether a magnet has a net moment or is an antiferromagnet in 4 of 7, gave moments to 7 of 18 that have no magnetic order, and made weak magnets' moments several times too large. Its competing phases and elements may have used any of our builds. Put on one zero, their energies agreed within 0.13 meV per atom in nine of ten, but about one magnetic run in fifty ended in another state."}, "notes": ["The moments are spins alone, and a site's is that within a sphere whose radius is about 0.4 of its atom's shortest bond.", "A label such as Ti1 counts that element's sites, in the structure's order.", "r²SCAN can give a metal moments that are too large, or that the real one lacks, and can choose the wrong order."], "caution": "Some of these results are doubtful; see the notes after them.", "structure": {"cell": {"a": 2.825, "b": 14.569, "c": 4.423}, "sites": [["Ti", "4c", 0, 0.0981, 0.25], ["Ti", "4c", 0, 0.782, 0.25], ["Cu", "4c", 0, 0.4468, 0.25]], "relaxed_in": "r²SCAN", "starting_structure": "a calculated one from the Open Quantum Materials Database"}, "values": {"magnetic_order": "antiferromagnetic", "kind_of_order_is_decided_in_this_method": true, "net_moment_μB_per_formula_unit": 0.0, "site_moments_μB": {"Ti1": [0.5, -0.5], "Ti2": [0.34, -0.34], "Cu": [0.04, -0.04]}, "list_of_orders": [{"order": "the ground state's order (spins opposed in all of the Ti2–Ti2 pairs at 2.77 Å, none of the Ti1–Ti2 pairs at 2.83 Å, none of the Ti1–Ti1 pairs at 2.84 Å, none at 3.58 Å and all at 7.39 Å)", "energy_meV_per_magnetic_atom": -3.7}, {"order": "spins opposed in none of the Ti1–Ti1 pairs at 2.84 Å, half at 3.58 Å and all at 7.39 Å (0.5 μB on only half of the Ti)", "energy_meV_per_magnetic_atom": -0.1}, {"order": "parallel spins (0.4 μB on only half of the Ti)", "energy_meV_per_magnetic_atom": 0}]}, "ground_state": {"method": "r²SCAN", "program": "dft", "energy_above_hull_meV_per_atom": 65}, "notes_on_the_results": {"notes": ["By their coarse meshes of k-points, the list's energies can be several meV off.", "The crystal's relaxation moved far from the starting structure.", "The crystal lies 65 meV per atom above another structure of this formula, one from the Materials Project in space group I4/mmm.", "Spins are opposed in all of the Ti2–Ti2 pairs at 2.78 Å and in none of the Ti1–Ti2 pairs at 2.82 Å. The spins form alternating (100) layers, 1.4 Å apart.", "This is the lowest state found from 12 collinear starts. The list's distances and energies, per Ti, are from rougher runs with fewer k-points, on the structure relaxed from parallel spins. With the two compared states relaxed and with the full k-points, this state lies 4.8 meV per Ti below parallel spins. The list leaves out further states, from +0.1 up."]}}